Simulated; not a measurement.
{"formula": "LaPd4Sn12", "space_group": "Im-3", "property": "plasma frequency and Fermi velocity", "method": {"name": "r²SCAN", "program": "The DFT code and BoltzTraP2 26.3.1", "known_error": "In our tests on 28 metals, its plasma frequencies missed the measured ones by 13% in the median and were mostly too high, most of all in the magnets Fe and FeSn, at 1.7 and 2.6 times the measured."}, "notes": ["BoltzTraP2 interpolated the bands from 1471 irreducible k-points. The sums over the Fermi surface are at 300 K, without spin–orbit coupling. The plasma frequency is Drude's, unscreened. All electrons are taken to have one mean free path λ, which isn't calculated. Correlations that make electrons heavier are left out.", "The remaining notes are on the crystal's structure and ground state.", "r²SCAN puts grey tin, the reference for Sn, about 0.1 eV per atom too far below white tin, the metal (against the real difference in Mehl et al., arXiv:2010.07168). So a metal's formation energy can be about 0.1 eV too high for each Sn atom, as our fit to measured intermetallics also finds, with a wide scatter. That changes its energy above the hull only where elemental Sn is a competing phase."], "values": {"plasma_frequency_eV": 3.29, "rms_fermi_velocity_1e5_m_per_s": 4.93, "resistivity_times_mean_free_path_1e-16_ohm_m2": 24.1}, "structure": {"cell": {"a": 9.447}, "sites": [["La", "2a", 0, 0, 0], ["Pd", "8c", 0.25, 0.25, 0.25], ["Sn", "24g", 0, 0.16, 0.3453]], "relaxed_in": "r²SCAN", "starting_structure": "a calculated one from the Alexandria database"}, "ground_state": {"method": "r²SCAN", "program": "dft", "energy_above_hull_meV_per_atom": 33, "magnetic_order": "none"}, "notes_on_the_results": {"notes": ["On their own k-mesh, these sums have 0.42 states per eV and atom at the Fermi level."]}, "run_times": {"this_property": ["r²SCAN single point with band energies, 12 runs (17 atoms, 5×5×5 k-mesh): from 7 s (bands at 18 k-points) to 69 s (bands at 735 k-points) on 16 vCPUs, summing to 7.5 min.", "BoltzTraP2, band interpolation and Boltzmann transport, 6 runs (17 atoms, 6 bands): from 3 s (18 irreducible k-points) to 19 s (1,471 irreducible k-points) on 4 vCPUs (AMD EPYC), summing to 45 s.", "Together these used 2.0 vCPU-hours."]}}